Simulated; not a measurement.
{"formula": "BiSbF8", "space_group": "P2_1/m", "property": "orbital make-up of the electronic states", "method": {"name": "r²SCAN+rVV10, with Löwdin's projections of the states", "program": "our DFT code", "known_error": "In our tests on 61 crystals, our DFT code and VASP agreed within 0.05 eV on a centre and 1 point on a share nine times in ten, but another choice of orbitals often changes a share by 10 to 60% of itself, and typically moves a centre by 0.1 eV, or by 0.3 for an early metal's d and 0.7 for a metal's p."}, "notes": ["Our DFT code projects the states on free atoms' orbitals, made orthogonal by Löwdin's method, and our own script averages over energy, so counts and shares are approximate.", "A shell's centre is the mean energy of the middle 80% of its filled states, over all its element's atoms, and its marks are the means around their 10% and 90% points. Its count includes its share of the bonds, so a formally empty shell has one too.", "What a shell has below the lowest energy that is counted, as in the 2s bands of N, O and F, is left out, so its count can be short.", "Energies are from the valence-band top, and states are counted down to −12 eV, or −17 for Bi 6s and Sb 5s. A shell may have gaps between its marks, so its centre is a mean and needn't be a level. Weight in a distant band can pull a mark far out, and the centre too.", "The shares of the highest filled and the lowest empty state are means over any states that are degenerate with them. Those within 0.3 eV can differ, since a flatter band nearby can outweigh that state.", "The rest of the states lies in shells that aren't named, such as most elements' outer s, or in no orbital, as between the atoms.", "These states are calculated without spin–orbit coupling, which would split Bi 6p and Sb 5p.", "The remaining notes are on the crystal's structure and ground state.", "Without spin–orbit coupling, the gap in r²SCAN+rVV10 of a compound of Pb, Bi or Po can be far wider than the real one, as it is in PbTe and Bi₂Te₃.", "With spin–orbit coupling a gap in r²SCAN+rVV10 is usually too narrow, so it needn't be nearer the real one than the gap without."], "caution": "The crystal's structure or ground state is in some doubt; see the notes after the results.", "structure": {"cell": {"a": 6.265, "b": 6.631, "c": 7.128, "beta": 105.08}, "sites": [["Bi", "2e", 0.0764, 0.25, 0.4198], ["Sb", "2e", 0.6902, 0.25, 0.8118], ["F", "2e", -0.0454, 0.25, 0.7208], ["F", "2e", 0.446, 0.25, -0.0863], ["F", "2e", 0.506, 0.25, 0.5545], ["F", "2e", 0.8831, 0.25, 0.0679], ["F", "4f", 0.1954, 0.5309, 0.6088], ["F", "4f", 0.2868, 0.4659, 0.1986]], "relaxed_in": "r²SCAN+rVV10", "starting_structure": "a guess, made by putting other elements into another crystal's structure, and relaxing or resizing it with learned potentials"}, "values": {"filled_shells": {"Bi 6s": {"electrons_per_atom": 1.9, "centre_eV": -6.86, "lower_mark_eV": -9.2, "upper_mark_eV": -0.3}, "Bi 6p": {"electrons_per_atom": 0.9, "centre_eV": -3.75, "lower_mark_eV": -5.6, "upper_mark_eV": -1.6}, "Sb 5s": {"electrons_per_atom": 0.6, "centre_eV": -8.27, "lower_mark_eV": -9.0, "upper_mark_eV": -7.4}, "Sb 5p": {"electrons_per_atom": 0.8, "centre_eV": -5.05, "lower_mark_eV": -5.6, "upper_mark_eV": -3.3}, "F 2p": {"electrons_per_atom": 5.6, "centre_eV": -2.76, "lower_mark_eV": -5.3, "upper_mark_eV": -1.3}}, "shares_within_0.3_eV_of_the_valence_band_top_percent": {"F 2p": 71, "Bi 6s": 23, "Bi 6p": 4, "the rest": 2}, "shares_within_0.3_eV_of_the_conduction_band_bottom_percent": {"Sb 5s": 35, "Bi 6p": 28, "F 2p": 27, "Bi 6s": 1, "Sb 5p": 1, "the rest": 9}, "shares_of_the_highest_filled_state_percent": {"F 2p": 69, "Bi 6s": 25, "Bi 6p": 4, "the rest": 1}, "shares_of_the_lowest_empty_state_percent": {"Sb 5s": 33, "Bi 6p": 32, "F 2p": 25, "Sb 5p": 1, "Bi 6s": 1, "the rest": 10}}, "ground_state": {"method": "r²SCAN+rVV10", "program": "our DFT code", "energy_above_hull_meV_per_atom": 0, "magnetic_order": "none"}, "notes_on_the_results": {"notes": ["The remaining notes are on the crystal's structure and ground state.", "The crystal's relaxation moved far from the starting structure.", "An estimate puts this formula's other structure higher. It rests on a stored DFT result in our DFT code's r²SCAN+D4, shifted by a fit to the scale of our DFT code's r²SCAN+rVV10. Only the shift depends on a structure that a learned potential relaxed."]}, "run_times": {"this_property": ["Our DFT code, r²SCAN+rVV10 single point with density of states (20 atoms, 4×4×4 k-mesh, 648-point k-mesh for the density of states): 43 s on 16 vCPUs (AMD EPYC)."]}}